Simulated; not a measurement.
{"material": "amorphous Hf₀.₈Ti₀.₂O₂ on 4H-SiC", "family": "amorphous insulators on GaN and silicon carbide", "design": {"channel": "4H-SiC", "host": "Hf", "guest": "Ti", "share": 0.2, "nitrogen": 0}, "what": "one periodic stack of amorphous Hf₀.₈Ti₀.₂O₂ and 4H-SiC(0001), with two interfaces", "formula": "Hf24Ti6C120H24O72Si120", "method": "Quenched from the melt with the learned potential PET-MAD, and partly relaxed in r²SCAN with the channel's inner planes held. The barriers use this stack's line-up, HSE06 edges for the channel, and dielectric-dependent PBE0 edges for the vibrating glass. The channel is two mirrored halves, whose backs are capped with hydrogen and face each other across a gap.", "check_against_measurements": {"summary": "Barriers for holes were compared with 18 photoemission values from three groups, mostly of simple oxides on GaN. A change of insulator within one group's values was 0.63 eV off, against 1.03 eV for predicting no change, but among the metal oxides alone it was hardly better than predicting no change. Barriers for electrons failed the same check (1.6 eV off, no better than no change), and oxynitrides, the interface's own dipole and the other properties are unchecked.", "properties": {"barrier for holes": {"bar": "missed, with an error in a change of 0.63 eV, where 0.5 was allowed and predicting no change gives 1.03", "least_change_taken_as_resolved": "0.65 eV"}}, "failed": {"barrier for electrons": "an error in a change of 1.63 eV, against a bar of 0.50 and 1.60 for predicting no change"}}, "known_limit": "Against 12 measured cases on GaN and SiC, ten of this method's conduction edges were within about 0.8 eV, as often high as low. MgO's was about 3 eV too low, and that of an oxide of Al and Ti 1.5 eV too high. So a change in the barrier for electrons between insulators was no better than predicting none.", "caveats": ["By our own rule, a cell is partly crystallised if its cations' strongest Bragg peak is over half a perfect crystal's. Glassy ones have 0.15 to 0.4 of it, and some lie between.", "The hybrid's gaps of these glasses can miss those of real films by about 2 eV either way. Silica's is 9.9 eV against a measured 8.9 (Afanas'ev and Stesmans, 2000), and MgO's barriers on GaN are 2.3 eV for holes and 0.1 for electrons, against a measured 1.2 and 2.8 (Supardan and colleagues, 2019)."], "against_photoemission": "This very pair wasn't compared. In the check's HfO₂ on 4H-SiC, the insulator's conduction edge over the channel's valence edge is 0.23 eV above one group's measured value, and the barrier for holes is 0.57 eV above one group's measured value. This design may miss by another amount.", "quench_ps": 13.8, "partly_crystallised": false, "strongest_bragg_peak_of_the_cations": 0.365, "barriers_ev": {"electrons": 0.607, "holes": 1.851}, "r2scan_gap_at_one_k_point_ev": 2.222, "largest_force_left_ev_angstrom": 0.15, "structure_from_learned_potential": {"lattice_angstrom": [[9.228, 5.328, 0.0], [-9.228, 5.328, 0.0], [0.0, 0.0, 43.433]], "sites_fractional": [["Si", 0.9976, 0.5003, 0.6296], ["Si", 0.1641, 0.8318, 0.6314], ["Si", 0.9987, 0.0001, 0.6304], ["Si", 0.168, 0.3385, 0.6309], ["Si", 0.3342, 0.6686, 0.629], ["Si", 0.3327, 0.1664, 0.6315], ["Si", 0.498, 0.5016, 0.6305], ["Si", 0.6687, 0.8358, 0.6311], ["Si", 0.5007, 0.0037, 0.6318], ["Si", 0.6654, 0.3332, 0.6309], ["Si", 0.8284, 0.6634, 0.6321], ["Si", 0.8341, 0.1661, 0.6308], ["C", 0.1665, 0.6682, 0.6161], ["C", 0.3322, 0.9996, 0.6172], ["C", 0.1665, 0.1682, 0.6174], ["C", 0.3332, 0.5019, 0.6154], ["C", 0.5021, 0.8375, 0.6169], ["C", 0.4978, 0.3333, 0.6168], ["C", 0.6658, 0.6681, 0.6167], ["C", 0.8337, 0.9998, 0.616], ["C", 0.6669, 0.167, 0.6168], ["C", 0.8304, 0.5, 0.6162], ["C", 0.9974, 0.8316, 0.6173], ["C", 0.9995, 0.3336, 0.6165], ["Si", 0.1666, 0.6672, 0.5728], ["Si", 0.3332, 0.9999, 0.5733], ["Si", 0.1668, 0.1671, 0.5733], ["Si", 0.3333, 0.5002, 0.5725], ["Si", 0.5007, 0.8345, 0.5731], ["Si", 0.4994, 0.3332, 0.5732], ["Si", 0.6667, 0.6671, 0.5732], ["Si", 0.8333, 0.9996, 0.5728], ["Si", 0.6666, 0.1666, 0.5732], ["Si", 0.8324, 0.5, 0.573], ["Si", 0.9992, 0.8327, 0.5733], ["Si", 0.9998, 0.3332, 0.573], ["C", 0.1667, 0.5, 0.5586], ["C", 0.3333, 0.8333, 0.5586], ["C", 0.1667, 1.0, 0.5586], ["C", 0.3333, 0.3333, 0.5586], ["C", 0.5, 0.6667, 0.5586], ["C", 0.5, 0.1667, 0.5586], ["C", 0.6667, 0.5, 0.5586], ["C", 0.8333, 0.8333, 0.5586], ["C", 0.6667, 1.0, 0.5586], ["C", 0.8333, 0.3333, 0.5586], ["C", 0.0, 0.6667, 0.5586], ["C", 0.0, 0.1667, 0.5586], ["Si", 0.1667, 0.5, 0.515], ["Si", 0.3333, 0.8333, 0.515], ["Si", 0.1667, 1.0, 0.515], ["Si", 0.3333, 0.3333, 0.515], ["Si", 0.5, 0.6667, 0.515], ["Si", 0.5, 0.1667, 0.515], ["Si", 0.6667, 0.5, 0.515], ["Si", 0.8333, 0.8333, 0.515], ["Si", 0.6667, 1.0, 0.515], ["Si", 0.8333, 0.3333, 0.515], ["Si", 0.0, 0.6667, 0.515], ["Si", 0.0, 0.1667, 0.515], ["C", 0.1667, 0.6667, 0.5005], ["C", 0.3333, 0.0, 0.5005], ["C", 0.1667, 0.1667, 0.5005], ["C", 0.3333, 0.5, 0.5005], ["C", 0.5, 0.8333, 0.5005], ["C", 0.5, 0.3333, 0.5005], ["C", 0.6667, 0.6667, 0.5005], ["C", 0.8333, 0.0, 0.5005], ["C", 0.6667, 0.1667, 0.5005], ["C", 0.8333, 0.5, 0.5005], ["C", 0.0, 0.8333, 0.5005], ["C", 0.0, 0.3333, 0.5005], ["Si", 0.1667, 0.6667, 0.457], ["Si", 0.3333, 0.0, 0.457], ["Si", 0.1667, 0.1667, 0.457], ["Si", 0.3333, 0.5, 0.457], ["Si", 0.5, 0.8333, 0.457], ["Si", 0.5, 0.3333, 0.457], ["Si", 0.6667, 0.6667, 0.457], ["Si", 0.8333, 0.0, 0.457], ["Si", 0.6667, 0.1667, 0.457], ["Si", 0.8333, 0.5, 0.457], ["Si", 0.0, 0.8333, 0.457], ["Si", 0.0, 0.3333, 0.457], ["C", 1.0, 0.5, 0.4427], ["C", 0.1667, 0.8333, 0.4427], ["C", 0.0, 0.0, 0.4427], ["C", 0.1667, 0.3333, 0.4427], ["C", 0.3333, 0.6667, 0.4427], ["C", 0.3333, 0.1667, 0.4427], ["C", 0.5, 0.5, 0.4427], ["C", 0.6667, 0.8333, 0.4427], ["C", 0.5, 1.0, 0.4427], ["C", 0.6667, 0.3333, 0.4427], ["C", 0.8333, 0.6667, 0.4427], ["C", 0.8333, 0.1667, 0.4427], ["Si", 1.0, 0.5, 0.3991], ["Si", 0.1667, 0.8333, 0.3991], ["Si", 0.0, 0.0, 0.3991], ["Si", 0.1667, 0.3333, 0.3991], ["Si", 0.3333, 0.6667, 0.3991], ["Si", 0.3333, 0.1667, 0.3991], ["Si", 0.5, 0.5, 0.3991], ["Si", 0.6667, 0.8333, 0.3991], ["Si", 0.5, 1.0, 0.3991], ["Si", 0.6667, 0.3333, 0.3991], ["Si", 0.8333, 0.6667, 0.3991], ["Si", 0.8333, 0.1667, 0.3991], ["C", 0.1667, 0.6667, 0.3845], ["C", 0.3333, 0.0, 0.3845], ["C", 0.1667, 0.1667, 0.3845], ["C", 0.3333, 0.5, 0.3845], ["C", 0.5, 0.8333, 0.3845], ["C", 0.5, 0.3333, 0.3845], ["C", 0.6667, 0.6667, 0.3845], ["C", 0.8333, 0.0, 0.3845], ["C", 0.6667, 0.1667, 0.3845], ["C", 0.8333, 0.5, 0.3845], ["C", 0.0, 0.8333, 0.3845], ["C", 0.0, 0.3333, 0.3845], ["H", 0.1667, 0.6667, 0.3599], ["H", 0.3333, 0.0, 0.3599], ["H", 0.1667, 0.1667, 0.3599], ["H", 0.3333, 0.5, 0.3599], ["H", 0.5, 0.8333, 0.3599], ["H", 0.5, 0.3333, 0.3599], ["H", 0.6667, 0.6667, 0.3599], ["H", 0.8333, 0.0, 0.3599], ["H", 0.6667, 0.1667, 0.3599], ["H", 0.8333, 0.5, 0.3599], ["H", 0.0, 0.8333, 0.3599], ["H", 0.0, 0.3333, 0.3599], ["Si", 0.9999, 0.5026, 0.0088], ["Si", 0.169, 0.8362, 0.0002], ["Si", 0.0068, 0.0058, 0.9984], ["Si", 0.1679, 0.3398, 0.9986], ["Si", 0.3349, 0.6685, 0.0004], ["Si", 0.3351, 0.1691, 0.9988], ["Si", 0.5043, 0.5087, 0.9984], ["Si", 0.6678, 0.8406, 0.0005], ["Si", 0.5, 0.0031, 0.9992], ["Si", 0.664, 0.3341, 0.9985], ["Si", 0.8347, 0.6762, 0.9985], ["Si", 0.8332, 0.1701, 0.999], ["C", 0.1677, 0.6694, 0.0152], ["C", 0.3339, 0.0025, 0.0146], ["C", 0.1701, 0.1733, 0.0134], ["C", 0.3351, 0.5026, 0.0139], ["C", 0.4992, 0.8369, 0.0145], ["C", 0.5005, 0.3379, 0.0133], ["C", 0.6691, 0.6724, 0.0147], ["C", 0.8382, 0.006, 0.0135], ["C", 0.6673, 0.1696, 0.014], ["C", 0.8323, 0.5043, 0.0127], ["C", 0.0023, 0.8366, 0.014], ["C", 0.0002, 0.3355, 0.0151], ["Si", 0.1677, 0.668, 0.0591], ["Si", 0.3335, 0.0009, 0.0578], ["Si", 0.1677, 0.168, 0.0572], ["Si", 0.3343, 0.5, 0.0575], ["Si", 0.5001, 0.8341, 0.0578], ["Si", 0.4994, 0.3337, 0.0572], ["Si", 0.6671, 0.6678, 0.0577], ["Si", 0.8343, 0.0009, 0.0573], ["Si", 0.6661, 0.1666, 0.0575], ["Si", 0.8319, 0.5006, 0.0583], ["Si", 0.0001, 0.8345, 0.0576], ["Si", 0.0, 0.3326, 0.0588], ["C", 0.1667, 0.5, 0.0723], ["C", 0.3333, 0.8333, 0.0723], ["C", 0.1667, 1.0, 0.0723], ["C", 0.3333, 0.3333, 0.0723], ["C", 0.5, 0.6667, 0.0723], ["C", 0.5, 0.1667, 0.0723], ["C", 0.6667, 0.5, 0.0723], ["C", 0.8333, 0.8333, 0.0723], ["C", 0.6667, 1.0, 0.0723], ["C", 0.8333, 0.3333, 0.0723], ["C", 0.0, 0.6667, 0.0723], ["C", 0.0, 0.1667, 0.0723], ["Si", 0.1667, 0.5, 0.1159], ["Si", 0.3333, 0.8333, 0.1159], ["Si", 0.1667, 1.0, 0.1159], ["Si", 0.3333, 0.3333, 0.1159], ["Si", 0.5, 0.6667, 0.1159], ["Si", 0.5, 0.1667, 0.1159], ["Si", 0.6667, 0.5, 0.1159], ["Si", 0.8333, 0.8333, 0.1159], ["Si", 0.6667, 1.0, 0.1159], ["Si", 0.8333, 0.3333, 0.1159], ["Si", 0.0, 0.6667, 0.1159], ["Si", 0.0, 0.1667, 0.1159], ["C", 0.1667, 0.6667, 0.1305], ["C", 0.3333, 0.0, 0.1305], ["C", 0.1667, 0.1667, 0.1305], ["C", 0.3333, 0.5, 0.1305], ["C", 0.5, 0.8333, 0.1305], ["C", 0.5, 0.3333, 0.1305], ["C", 0.6667, 0.6667, 0.1305], ["C", 0.8333, 0.0, 0.1305], ["C", 0.6667, 0.1667, 0.1305], ["C", 0.8333, 0.5, 0.1305], ["C", 0.0, 0.8333, 0.1305], ["C", 0.0, 0.3333, 0.1305], ["Si", 0.1667, 0.6667, 0.1739], ["Si", 0.3333, 0.0, 0.1739], ["Si", 0.1667, 0.1667, 0.1739], ["Si", 0.3333, 0.5, 0.1739], ["Si", 0.5, 0.8333, 0.1739], ["Si", 0.5, 0.3333, 0.1739], ["Si", 0.6667, 0.6667, 0.1739], ["Si", 0.8333, 0.0, 0.1739], ["Si", 0.6667, 0.1667, 0.1739], ["Si", 0.8333, 0.5, 0.1739], ["Si", 0.0, 0.8333, 0.1739], ["Si", 0.0, 0.3333, 0.1739], ["C", 1.0, 0.5, 0.1883], ["C", 0.1667, 0.8333, 0.1883], ["C", 0.0, 0.0, 0.1883], ["C", 0.1667, 0.3333, 0.1883], ["C", 0.3333, 0.6667, 0.1883], ["C", 0.3333, 0.1667, 0.1883], ["C", 0.5, 0.5, 0.1883], ["C", 0.6667, 0.8333, 0.1883], ["C", 0.5, 1.0, 0.1883], ["C", 0.6667, 0.3333, 0.1883], ["C", 0.8333, 0.6667, 0.1883], ["C", 0.8333, 0.1667, 0.1883], ["Si", 1.0, 0.5, 0.2319], ["Si", 0.1667, 0.8333, 0.2319], ["Si", 0.0, 0.0, 0.2319], ["Si", 0.1667, 0.3333, 0.2319], ["Si", 0.3333, 0.6667, 0.2319], ["Si", 0.3333, 0.1667, 0.2319], ["Si", 0.5, 0.5, 0.2319], ["Si", 0.6667, 0.8333, 0.2319], ["Si", 0.5, 1.0, 0.2319], ["Si", 0.6667, 0.3333, 0.2319], ["Si", 0.8333, 0.6667, 0.2319], ["Si", 0.8333, 0.1667, 0.2319], ["C", 0.1667, 0.6667, 0.2464], ["C", 0.3333, 0.0, 0.2464], ["C", 0.1667, 0.1667, 0.2464], ["C", 0.3333, 0.5, 0.2464], ["C", 0.5, 0.8333, 0.2464], ["C", 0.5, 0.3333, 0.2464], ["C", 0.6667, 0.6667, 0.2464], ["C", 0.8333, 0.0, 0.2464], ["C", 0.6667, 0.1667, 0.2464], ["C", 0.8333, 0.5, 0.2464], ["C", 0.0, 0.8333, 0.2464], ["C", 0.0, 0.3333, 0.2464], ["H", 0.1667, 0.6667, 0.271], ["H", 0.3333, 0.0, 0.271], ["H", 0.1667, 0.1667, 0.271], ["H", 0.3333, 0.5, 0.271], ["H", 0.5, 0.8333, 0.271], ["H", 0.5, 0.3333, 0.271], ["H", 0.6667, 0.6667, 0.271], ["H", 0.8333, 0.0, 0.271], ["H", 0.6667, 0.1667, 0.271], ["H", 0.8333, 0.5, 0.271], ["H", 0.0, 0.8333, 0.271], ["H", 0.0, 0.3333, 0.271], ["O", 0.2393, 0.5742, 0.8392], ["Ti", 0.4755, 0.1327, 0.863], ["Ti", 0.5154, 0.4655, 0.8721], ["O", 0.4451, 0.7422, 0.7859], ["Hf", 0.1574, 0.996, 0.6983], ["Hf", 0.7896, 0.3812, 0.8721], ["O", 0.6641, 0.8469, 0.9634], ["Hf", 0.0896, 0.2425, 0.7556], ["O", 0.1755, 0.8292, 0.9625], ["O", 0.0178, 0.3466, 0.7803], ["O", 0.402, 0.8781, 0.7327], ["Hf", 0.0434, 0.6242, 0.7038], ["O", 0.5735, 0.5322, 0.8341], ["O", 0.3257, 0.411, 0.8755], ["O", 0.1451, 0.7796, 0.8358], ["O", 0.8385, 0.1514, 0.6678], ["O", 0.7383, 0.1322, 0.7858], ["O", 0.9783, 0.0849, 0.7883], ["O", 0.0344, 0.0504, 0.728], ["O", 0.6522, 0.3204, 0.6681], ["Hf", 0.58, 0.9496, 0.7671], ["O", 0.5202, 0.5348, 0.9612], ["O", 0.5182, 0.5341, 0.771], ["O", 0.2728, 0.2529, 0.7806], ["O", 0.4171, 0.965, 0.7911], ["O", 0.0007, 0.0021, 0.669], ["O", 0.3437, 0.6752, 0.6669], ["O", 0.6303, 0.6125, 0.8962], ["O", 0.8115, 0.6525, 0.6699], ["Hf", 0.9923, 0.3077, 0.93], ["O", 0.4256, 0.9407, 0.8553], ["O", 0.5571, 0.4023, 0.7206], ["Hf", 0.0331, 0.7901, 0.8704], ["O", 0.9538, 0.3678, 0.8507], ["O", 0.8278, 0.6844, 0.9609], ["O", 0.8644, 0.3781, 0.9125], ["O", 0.8824, 0.4945, 0.729], ["O", 0.6325, 0.1856, 0.7356], ["Hf", 0.5861, 0.6864, 0.8055], ["O", 0.6745, 0.8457, 0.6697], ["Ti", 0.1675, 0.4204, 0.8631], ["O", 0.4505, 0.774, 0.9046], ["O", 0.017, 0.1941, 0.8975], ["O", 0.0106, 0.9507, 0.8471], ["O", 0.2767, 0.3696, 0.7287], ["O", 0.4991, 0.0056, 0.6706], ["O", 0.8452, 0.1883, 0.9619], ["O", 0.0334, 0.0074, 0.9616], ["O", 0.4989, 0.0127, 0.9616], ["O", 0.8347, 0.4265, 0.7937], ["Hf", 0.6555, 0.6146, 0.7017], ["O", 0.1536, 0.8307, 0.6697], ["O", 0.7545, 0.9013, 0.9018], ["Hf", 0.2641, 0.6951, 0.9229], ["O", 0.1859, 0.5646, 0.7155], ["O", 0.3454, 0.1555, 0.84], ["Hf", 0.6765, 0.7022, 0.9375], ["O", 0.4951, 0.5105, 0.6679], ["Hf", 0.8302, 0.3195, 0.7551], ["Hf", 0.492, 0.8366, 0.6974], ["O", 0.8034, 0.0445, 0.851], ["Hf", 0.164, 0.1095, 0.8183], ["O", 0.1839, 0.3618, 0.6683], ["Hf", 0.8556, 0.0316, 0.7004], ["Hf", 0.3393, 0.7801, 0.8225], ["O", 0.1472, 0.3498, 0.9619], ["Hf", 0.9077, 0.8828, 0.7654], ["O", 0.3483, 0.0826, 0.9049], ["O", 0.9233, 0.215, 0.7276], ["Hf", 0.5285, 0.169, 0.9328], ["O", 0.317, 0.6644, 0.9638], ["O", 0.535, 0.7844, 0.8401], ["O", 0.5761, 0.3327, 0.8865], ["O", 0.4851, 0.6501, 0.7132], ["O", 0.0927, 0.82, 0.7261], ["O", 0.8491, 0.7097, 0.7918], ["O", 0.3286, 0.1504, 0.6699], ["Ti", 0.2963, 0.5049, 0.6967], ["O", 0.9952, 0.5096, 0.6663], ["Ti", 0.4191, 0.3688, 0.7535], ["Hf", 0.2527, 0.8991, 0.7613], ["O", 0.1565, 0.7898, 0.9045], ["Hf", 0.9637, 0.6236, 0.8066], ["Ti", 0.9212, 0.0146, 0.8806], ["Hf", 0.5981, 0.9239, 0.8774], ["O", 0.6114, 0.1049, 0.8982], ["O", 0.7188, 0.8654, 0.7806], ["O", 0.0071, 0.9177, 0.9031], ["O", 0.1022, 0.2495, 0.8354], ["O", 0.8806, 0.5917, 0.8552], ["O", 0.1516, 0.4975, 0.9044], ["Hf", 0.8956, 0.2088, 0.8192], ["O", 0.3272, 0.0963, 0.7282], ["O", 0.6534, 0.2196, 0.8433], ["O", 0.1219, 0.9555, 0.7838], ["O", 0.3381, 0.1523, 0.9609], ["Hf", 0.5222, 0.2054, 0.7021], ["O", 0.802, 0.7944, 0.7244], ["Hf", 0.1708, 0.9766, 0.9339], ["O", 0.6543, 0.3308, 0.9614], ["O", 0.6691, 0.9547, 0.7238], ["O", 0.1504, 0.7036, 0.7814]]}, "structure_after_r2scan": {"lattice_angstrom": [[9.228, 5.328, 0.0], [-9.228, 5.328, 0.0], [0.0, 0.0, 43.433]], "sites_fractional": [["Si", 0.9986, 0.4988, 0.6306], ["Si", 0.1652, 0.8294, 0.631], ["Si", 0.0003, 0.9979, 0.6303], ["Si", 0.1682, 0.3345, 0.631], ["Si", 0.3342, 0.6639, 0.6296], ["Si", 0.3334, 0.1628, 0.6319], ["Si", 0.4968, 0.4966, 0.6305], ["Si", 0.6711, 0.8342, 0.6304], ["Si", 0.501, 0.9989, 0.6318], ["Si", 0.6652, 0.3298, 0.6314], ["Si", 0.8281, 0.6598, 0.6318], ["Si", 0.8349, 0.1657, 0.6307], ["C", 0.1675, 0.6653, 0.6165], ["C", 0.3336, 0.9972, 0.6171], ["C", 0.1678, 0.1657, 0.6174], ["C", 0.3328, 0.4984, 0.6155], ["C", 0.502, 0.8334, 0.617], ["C", 0.4984, 0.3301, 0.6169], ["C", 0.6652, 0.6648, 0.6167], ["C", 0.8357, 0.9996, 0.616], ["C", 0.6667, 0.1642, 0.617], ["C", 0.8311, 0.4967, 0.6165], ["C", 0.9975, 0.8291, 0.6173], ["C", 0.0006, 0.3327, 0.6168], ["Si", 0.1668, 0.6665, 0.573], ["Si", 0.3337, 0.9996, 0.5733], ["Si", 0.1671, 0.1667, 0.5733], ["Si", 0.333, 0.4995, 0.5726], ["Si", 0.5004, 0.8337, 0.5731], ["Si", 0.4994, 0.3325, 0.5733], ["Si", 0.6665, 0.6663, 0.5731], ["Si", 0.8338, 0.9998, 0.5728], ["Si", 0.6665, 0.1661, 0.5733], ["Si", 0.8325, 0.4992, 0.5732], ["Si", 0.999, 0.8321, 0.5733], ["Si", 0.0001, 0.3332, 0.5732], ["C", 0.1667, 0.5, 0.5586], ["C", 0.3333, 0.8333, 0.5586], ["C", 0.1667, 1.0, 0.5586], ["C", 0.3333, 0.3333, 0.5586], ["C", 0.5, 0.6667, 0.5586], ["C", 0.5, 0.1667, 0.5586], ["C", 0.6667, 0.5, 0.5586], ["C", 0.8333, 0.8333, 0.5586], ["C", 0.6667, 1.0, 0.5586], ["C", 0.8333, 0.3333, 0.5586], ["C", 0.0, 0.6667, 0.5586], ["C", 0.0, 0.1667, 0.5586], ["Si", 0.1667, 0.5, 0.515], ["Si", 0.3333, 0.8333, 0.515], ["Si", 0.1667, 1.0, 0.515], ["Si", 0.3333, 0.3333, 0.515], ["Si", 0.5, 0.6667, 0.515], ["Si", 0.5, 0.1667, 0.515], ["Si", 0.6667, 0.5, 0.515], ["Si", 0.8333, 0.8333, 0.515], ["Si", 0.6667, 1.0, 0.515], ["Si", 0.8333, 0.3333, 0.515], ["Si", 0.0, 0.6667, 0.515], ["Si", 0.0, 0.1667, 0.515], ["C", 0.1667, 0.6667, 0.5005], ["C", 0.3333, 0.0, 0.5005], ["C", 0.1667, 0.1667, 0.5005], ["C", 0.3333, 0.5, 0.5005], ["C", 0.5, 0.8333, 0.5005], ["C", 0.5, 0.3333, 0.5005], ["C", 0.6667, 0.6667, 0.5005], ["C", 0.8333, 0.0, 0.5005], ["C", 0.6667, 0.1667, 0.5005], ["C", 0.8333, 0.5, 0.5005], ["C", 0.0, 0.8333, 0.5005], ["C", 0.0, 0.3333, 0.5005], ["Si", 0.1667, 0.6667, 0.457], ["Si", 0.3333, 0.0, 0.457], ["Si", 0.1667, 0.1667, 0.457], ["Si", 0.3333, 0.5, 0.457], ["Si", 0.5, 0.8333, 0.457], ["Si", 0.5, 0.3333, 0.457], ["Si", 0.6667, 0.6667, 0.457], ["Si", 0.8333, 0.0, 0.457], ["Si", 0.6667, 0.1667, 0.457], ["Si", 0.8333, 0.5, 0.457], ["Si", 0.0, 0.8333, 0.457], ["Si", 0.0, 0.3333, 0.457], ["C", 1.0, 0.5, 0.4427], ["C", 0.1667, 0.8333, 0.4427], ["C", 0.0, 0.0, 0.4427], ["C", 0.1667, 0.3333, 0.4427], ["C", 0.3333, 0.6667, 0.4427], ["C", 0.3333, 0.1667, 0.4427], ["C", 0.5, 0.5, 0.4427], ["C", 0.6667, 0.8333, 0.4427], ["C", 0.5, 1.0, 0.4427], ["C", 0.6667, 0.3333, 0.4427], ["C", 0.8333, 0.6667, 0.4427], ["C", 0.8333, 0.1667, 0.4427], ["Si", 1.0, 0.5, 0.3991], ["Si", 0.1667, 0.8333, 0.3991], ["Si", 0.0, 0.0, 0.3991], ["Si", 0.1667, 0.3333, 0.3991], ["Si", 0.3333, 0.6667, 0.3991], ["Si", 0.3333, 0.1667, 0.3991], ["Si", 0.5, 0.5, 0.3991], ["Si", 0.6667, 0.8333, 0.3991], ["Si", 0.5, 1.0, 0.3991], ["Si", 0.6667, 0.3333, 0.3991], ["Si", 0.8333, 0.6667, 0.3991], ["Si", 0.8333, 0.1667, 0.3991], ["C", 0.1667, 0.6667, 0.3845], ["C", 0.3333, 0.0, 0.3845], ["C", 0.1667, 0.1667, 0.3845], ["C", 0.3333, 0.5, 0.3845], ["C", 0.5, 0.8333, 0.3845], ["C", 0.5, 0.3333, 0.3845], ["C", 0.6667, 0.6667, 0.3845], ["C", 0.8333, 0.0, 0.3845], ["C", 0.6667, 0.1667, 0.3845], ["C", 0.8333, 0.5, 0.3845], ["C", 0.0, 0.8333, 0.3845], ["C", 0.0, 0.3333, 0.3845], ["H", 0.1667, 0.6667, 0.3599], ["H", 0.3333, 0.0, 0.3599], ["H", 0.1667, 0.1667, 0.3599], ["H", 0.3333, 0.5, 0.3599], ["H", 0.5, 0.8333, 0.3599], ["H", 0.5, 0.3333, 0.3599], ["H", 0.6667, 0.6667, 0.3599], ["H", 0.8333, 0.0, 0.3599], ["H", 0.6667, 0.1667, 0.3599], ["H", 0.8333, 0.5, 0.3599], ["H", 0.0, 0.8333, 0.3599], ["H", 0.0, 0.3333, 0.3599], ["Si", 0.9987, 0.5014, 0.0077], ["Si", 0.1652, 0.8389, 0.9996], ["Si", 0.0021, 0.0064, 0.9989], ["Si", 0.1682, 0.339, 0.9998], ["Si", 0.3325, 0.6681, 0.0005], ["Si", 0.3355, 0.1686, 0.9989], ["Si", 0.5004, 0.5052, 0.9987], ["Si", 0.6664, 0.8356, 1.0], ["Si", 0.4982, 0.9988, 0.0003], ["Si", 0.6622, 0.329, 0.9975], ["Si", 0.8313, 0.6719, 0.9988], ["Si", 0.8313, 0.1653, 0.0], ["C", 0.1653, 0.6705, 0.0144], ["C", 0.3328, 0.0015, 0.0147], ["C", 0.1692, 0.1717, 0.0137], ["C", 0.3333, 0.5024, 0.0144], ["C", 0.4986, 0.8336, 0.0146], ["C", 0.5006, 0.3365, 0.013], ["C", 0.6661, 0.6684, 0.0149], ["C", 0.8344, 0.0018, 0.0144], ["C", 0.6661, 0.167, 0.0142], ["C", 0.8301, 0.5006, 0.0124], ["C", 0.9986, 0.8365, 0.0138], ["C", 0.9991, 0.3343, 0.0149], ["Si", 0.167, 0.668, 0.0587], ["Si", 0.3331, 0.0006, 0.0577], ["Si", 0.1678, 0.1677, 0.0574], ["Si", 0.3341, 0.5002, 0.0577], ["Si", 0.5001, 0.8332, 0.0578], ["Si", 0.4997, 0.3335, 0.057], ["Si", 0.6666, 0.6672, 0.0577], ["Si", 0.8333, 0.9996, 0.0576], ["Si", 0.666, 0.1662, 0.0575], ["Si", 0.8317, 0.4997, 0.058], ["Si", 0.9993, 0.8345, 0.0574], ["Si", 0.9998, 0.3328, 0.0588], ["C", 0.1667, 0.5, 0.0723], ["C", 0.3333, 0.8333, 0.0723], ["C", 0.1667, 1.0, 0.0723], ["C", 0.3333, 0.3333, 0.0723], ["C", 0.5, 0.6667, 0.0723], ["C", 0.5, 0.1667, 0.0723], ["C", 0.6667, 0.5, 0.0723], ["C", 0.8333, 0.8333, 0.0723], ["C", 0.6667, 1.0, 0.0723], ["C", 0.8333, 0.3333, 0.0723], ["C", 0.0, 0.6667, 0.0723], ["C", 0.0, 0.1667, 0.0723], ["Si", 0.1667, 0.5, 0.1159], ["Si", 0.3333, 0.8333, 0.1159], ["Si", 0.1667, 1.0, 0.1159], ["Si", 0.3333, 0.3333, 0.1159], ["Si", 0.5, 0.6667, 0.1159], ["Si", 0.5, 0.1667, 0.1159], ["Si", 0.6667, 0.5, 0.1159], ["Si", 0.8333, 0.8333, 0.1159], ["Si", 0.6667, 1.0, 0.1159], ["Si", 0.8333, 0.3333, 0.1159], ["Si", 0.0, 0.6667, 0.1159], ["Si", 0.0, 0.1667, 0.1159], ["C", 0.1667, 0.6667, 0.1305], ["C", 0.3333, 0.0, 0.1305], ["C", 0.1667, 0.1667, 0.1305], ["C", 0.3333, 0.5, 0.1305], ["C", 0.5, 0.8333, 0.1305], ["C", 0.5, 0.3333, 0.1305], ["C", 0.6667, 0.6667, 0.1305], ["C", 0.8333, 0.0, 0.1305], ["C", 0.6667, 0.1667, 0.1305], ["C", 0.8333, 0.5, 0.1305], ["C", 0.0, 0.8333, 0.1305], ["C", 0.0, 0.3333, 0.1305], ["Si", 0.1667, 0.6667, 0.1739], ["Si", 0.3333, 0.0, 0.1739], ["Si", 0.1667, 0.1667, 0.1739], ["Si", 0.3333, 0.5, 0.1739], ["Si", 0.5, 0.8333, 0.1739], ["Si", 0.5, 0.3333, 0.1739], ["Si", 0.6667, 0.6667, 0.1739], ["Si", 0.8333, 0.0, 0.1739], ["Si", 0.6667, 0.1667, 0.1739], ["Si", 0.8333, 0.5, 0.1739], ["Si", 0.0, 0.8333, 0.1739], ["Si", 0.0, 0.3333, 0.1739], ["C", 1.0, 0.5, 0.1883], ["C", 0.1667, 0.8333, 0.1883], ["C", 0.0, 0.0, 0.1883], ["C", 0.1667, 0.3333, 0.1883], ["C", 0.3333, 0.6667, 0.1883], ["C", 0.3333, 0.1667, 0.1883], ["C", 0.5, 0.5, 0.1883], ["C", 0.6667, 0.8333, 0.1883], ["C", 0.5, 1.0, 0.1883], ["C", 0.6667, 0.3333, 0.1883], ["C", 0.8333, 0.6667, 0.1883], ["C", 0.8333, 0.1667, 0.1883], ["Si", 1.0, 0.5, 0.2319], ["Si", 0.1667, 0.8333, 0.2319], ["Si", 0.0, 0.0, 0.2319], ["Si", 0.1667, 0.3333, 0.2319], ["Si", 0.3333, 0.6667, 0.2319], ["Si", 0.3333, 0.1667, 0.2319], ["Si", 0.5, 0.5, 0.2319], ["Si", 0.6667, 0.8333, 0.2319], ["Si", 0.5, 1.0, 0.2319], ["Si", 0.6667, 0.3333, 0.2319], ["Si", 0.8333, 0.6667, 0.2319], ["Si", 0.8333, 0.1667, 0.2319], ["C", 0.1667, 0.6667, 0.2464], ["C", 0.3333, 0.0, 0.2464], ["C", 0.1667, 0.1667, 0.2464], ["C", 0.3333, 0.5, 0.2464], ["C", 0.5, 0.8333, 0.2464], ["C", 0.5, 0.3333, 0.2464], ["C", 0.6667, 0.6667, 0.2464], ["C", 0.8333, 0.0, 0.2464], ["C", 0.6667, 0.1667, 0.2464], ["C", 0.8333, 0.5, 0.2464], ["C", 0.0, 0.8333, 0.2464], ["C", 0.0, 0.3333, 0.2464], ["H", 0.1667, 0.6667, 0.271], ["H", 0.3333, 0.0, 0.271], ["H", 0.1667, 0.1667, 0.271], ["H", 0.3333, 0.5, 0.271], ["H", 0.5, 0.8333, 0.271], ["H", 0.5, 0.3333, 0.271], ["H", 0.6667, 0.6667, 0.271], ["H", 0.8333, 0.0, 0.271], ["H", 0.6667, 0.1667, 0.271], ["H", 0.8333, 0.5, 0.271], ["H", 0.0, 0.8333, 0.271], ["H", 0.0, 0.3333, 0.271], ["O", 0.2692, 0.53, 0.8396], ["Ti", 0.5039, 0.0891, 0.8618], ["Ti", 0.5452, 0.4231, 0.8715], ["O", 0.4645, 0.702, 0.7873], ["Hf", 0.1595, 0.9802, 0.6976], ["Hf", 0.8228, 0.3416, 0.8714], ["O", 0.6671, 0.8339, 0.963], ["Hf", 0.0929, 0.2114, 0.7576], ["O", 0.1628, 0.8483, 0.9621], ["O", 0.0161, 0.3057, 0.7838], ["O", 0.4143, 0.8508, 0.7328], ["Hf", 0.0405, 0.5973, 0.7078], ["O", 0.616, 0.506, 0.8353], ["O", 0.3528, 0.3574, 0.8716], ["O", 0.1661, 0.7264, 0.8318], ["O", 0.8383, 0.1563, 0.668], ["O", 0.7394, 0.0934, 0.7862], ["O", 0.988, 0.0491, 0.7896], ["O", 0.0268, 0.022, 0.7284], ["O", 0.6508, 0.3148, 0.6687], ["Hf", 0.5861, 0.9075, 0.767], ["O", 0.5038, 0.5237, 0.9614], ["O", 0.5272, 0.495, 0.7736], ["O", 0.2773, 0.2163, 0.781], ["O", 0.4142, 0.9086, 0.7916], ["O", 0.004, 0.9999, 0.6691], ["O", 0.3473, 0.6647, 0.6677], ["O", 0.6424, 0.5522, 0.8998], ["O", 0.8075, 0.6431, 0.6693], ["Hf", 0.0034, 0.2343, 0.9316], ["O", 0.4432, 0.8922, 0.8575], ["O", 0.5502, 0.3693, 0.7208], ["Hf", 0.0828, 0.7427, 0.8726], ["O", 0.9792, 0.3238, 0.8495], ["O", 0.8191, 0.6715, 0.9615], ["O", 0.8875, 0.3098, 0.91], ["O", 0.8764, 0.4576, 0.7301], ["O", 0.6369, 0.163, 0.7354], ["Hf", 0.6209, 0.6542, 0.8059], ["O", 0.6837, 0.8494, 0.6687], ["Ti", 0.1912, 0.3676, 0.8611], ["O", 0.4943, 0.7118, 0.907], ["O", 0.0599, 0.1127, 0.9035], ["O", 0.0498, 0.9062, 0.8487], ["O", 0.278, 0.3499, 0.7308], ["O", 0.5028, 0.9958, 0.671], ["O", 0.8493, 0.1705, 0.9631], ["O", 0.0241, 0.0274, 0.9613], ["O", 0.4959, 0.9984, 0.963], ["O", 0.8353, 0.3998, 0.7954], ["Hf", 0.6532, 0.5774, 0.702], ["O", 0.1591, 0.829, 0.6689], ["O", 0.7779, 0.8559, 0.9029], ["Hf", 0.2936, 0.6092, 0.9212], ["O", 0.19, 0.5432, 0.7163], ["O", 0.3743, 0.1096, 0.8379], ["Hf", 0.6678, 0.6803, 0.9362], ["O", 0.4876, 0.4947, 0.668], ["Hf", 0.8291, 0.2871, 0.7574], ["Hf", 0.5058, 0.8194, 0.6961], ["O", 0.8265, 0.9952, 0.854], ["Hf", 0.1867, 0.0685, 0.8186], ["O", 0.1824, 0.3503, 0.6687], ["Hf", 0.8656, 0.0387, 0.6986], ["Hf", 0.3666, 0.7362, 0.8242], ["O", 0.1559, 0.3508, 0.9624], ["Hf", 0.9161, 0.8493, 0.7643], ["O", 0.3463, 0.052, 0.9058], ["O", 0.9372, 0.2065, 0.7287], ["Hf", 0.5302, 0.1416, 0.9319], ["O", 0.3115, 0.6639, 0.9637], ["O", 0.5644, 0.7491, 0.8412], ["O", 0.6031, 0.2839, 0.8841], ["O", 0.4944, 0.6335, 0.7135], ["O", 0.0931, 0.801, 0.7253], ["O", 0.8477, 0.686, 0.7958], ["O", 0.3289, 0.1425, 0.6702], ["Ti", 0.3014, 0.4862, 0.6975], ["O", 0.998, 0.5077, 0.6675], ["Ti", 0.4202, 0.3383, 0.7538], ["Hf", 0.2563, 0.8604, 0.76], ["O", 0.1973, 0.6994, 0.9008], ["Hf", 0.9699, 0.5977, 0.8059], ["Ti", 0.9483, 0.9533, 0.8803], ["Hf", 0.6225, 0.8834, 0.8793], ["O", 0.604, 0.0466, 0.9009], ["O", 0.7322, 0.8382, 0.7798], ["O", 0.0209, 0.8439, 0.9042], ["O", 0.1115, 0.1918, 0.8374], ["O", 0.9142, 0.5562, 0.8579], ["O", 0.1675, 0.4099, 0.9029], ["Hf", 0.8977, 0.1538, 0.8201], ["O", 0.3305, 0.0648, 0.7277], ["O", 0.6899, 0.1615, 0.8447], ["O", 0.1302, 0.9175, 0.7842], ["O", 0.3394, 0.1561, 0.961], ["Hf", 0.5249, 0.1771, 0.7014], ["O", 0.7964, 0.7257, 0.7292], ["Hf", 0.1693, 0.9968, 0.9344], ["O", 0.652, 0.3119, 0.9603], ["O", 0.6857, 0.9329, 0.7239], ["O", 0.1178, 0.6567, 0.772]]}, "definitions": "The barrier for holes is the channel's valence edge less the insulator's, and that for electrons is the insulator's conduction edge less the channel's. By our own rule, the glass's valence edge passes over one filled level for every 20 anions, which in oxides usually puts it 0.2 to 0.7 eV under the highest, and with nitrogen can put it further. Its conduction edge passes over up to as many empty levels that are spread over fewer than ten atoms.", "run_times": ["r²SCAN and HSE06 on the channel's crystal (8 atoms): 8 s on 16 vCPUs (Intel Xeon).", "melt, quench and vibrations of the glass with PET-MAD, 6 runs (105 atoms): 1,038 to 2,885 s each on 4 vCPUs (AMD EPYC, Intel Xeon).", "r²SCAN relaxation of the glass in the DFT code, 6 runs (105 atoms): 262 to 854 s each on 16 vCPUs (AMD EPYC, Intel Xeon).", "levels of the glass in the DFT code, once with HSE06 and twice with dielectric-dependent PBE0, 6 runs (105 atoms): 416 to 771 s each on 16 vCPUs (AMD EPYC, Intel Xeon).", "melt and quench of the insulator on the channel with PET-MAD, 10 runs (270 atoms): 1,219 to 1,654 s each on 16 vCPUs (AMD EPYC).", "r²SCAN relaxation of the stack in the DFT code, 10 runs (366 atoms): 202 to 742 s each on 16 vCPUs (AMD EPYC, Intel Xeon)."]}